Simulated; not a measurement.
{"formula": "ZrNbC2", "space_group": "R-3m", "property": "surface energy and work function", "of": {"face": "(1 0 -1 1)", "terminations": ["Zr, with C at 0.68 Å beneath it as cut", "C, with Nb at 0.70 Å beneath it as cut"]}, "method": {"name": "r²SCAN on a slab", "program": "dft", "known_error": "In our r²SCAN tests, work functions were 0.2 eV too low on average and up to 0.7 (37 faces of 16 crystals), and five elements' mean surface energies within 21% of measurement; compounds' are untested."}, "notes": ["The surface stress is rough: in our test on one face of a metal, it went from 0.8 to 1.9 N/m with the mesh and the thickness.", "The slab's two sides differ, so its energy and stress are their means, and any pair of numbers is in the order of the terminations.", "The slab is bare and stoichiometric. A learned potential (PET-OMat) chose its cut and starting positions, from which r²SCAN relaxed it, with its middle held. A reconstruction may have been missed, and no other thickness was tried."], "values": {"mean_surface_energy_J_per_m2": 3.16, "work_function_eV": [3.0, 5.41], "mean_tensile_surface_stress_averaged_over_directions_N_per_m": 0.5, "outer_atoms_move_out_from_slab_middle_A": [{"Zr": -0.1}, {"C": -0.22}]}, "structure": {"cell": {"a": 3.24, "c": 15.938}, "sites": [["Zr", "3a", 0, 0, 0], ["Nb", "3b", 0, 0, 0.5], ["C", "6c", 0, 0, 0.2461]], "relaxed_in": "r²SCAN", "starting_structure": "a calculated one from the Materials Project", "slab": {"atoms": 24, "thickness_A": 16.6, "surface_cell": {"a": 3.24, "b": 5.63, "gamma": 106.7}}}, "ground_state": {"method": "r²SCAN", "program": "dft", "energy_above_hull_meV_per_atom": 0, "magnetic_order": "none"}, "notes_on_the_results": {"notes": ["The cut breaks 17.2 Zr–C (2.33 Å), 17.2 Zr–Nb (3.25 Å), 11.4 Nb–C (2.26 Å), 11.4 Nb–Nb (3.24 Å) and 11.4 Zr–Zr (3.24 Å) bonds per nm², for the two new faces together.", "Another cut of this face gives 2.81 J/m²."]}, "run_times": {"this_property": ["The learned potential PET-OMat, first guess at the structure, which DFT may not use (4 atoms): 9 s on 4 vCPUs (Intel Xeon).", "The learned potential PET-OMat, screening and relaxations of candidate slabs, 3 runs (at most 112 atoms): from 21 s (1 face) to 81 s (13 faces) on 16 vCPUs (AMD EPYC), summing to 2.1 min.", "r²SCAN relaxation in a fixed cell (28 atoms, 72 k-points, cell with vacuum, 6 steps): 51 s on 4 vCPUs (AMD EPYC 9R45).", "r²SCAN single point, 2 runs: 39 s (4 atoms, 4,437 k-points) and 71 s (28 atoms, 153 k-points, cell with vacuum) on 4 vCPUs (Intel Xeon 6975P-C).", "r²SCAN relaxation in a fixed cell, 3 runs (cell with vacuum): from 32 s (24 atoms, 84 k-points, 7 steps) to 1.9 min (48 atoms, 42 k-points, 6 steps) on 16 vCPUs, summing to 3.1 min.", "r²SCAN single point, 5 runs: from 20 s (8 atoms, 2,210 k-points) to 2.3 min (48 atoms, 90 k-points, cell with vacuum) on 16 vCPUs, summing to 5.7 min.", "r²SCAN single point (4 atoms, 4,080 k-points): 53 s on 4 vCPUs (Intel Xeon).", "Together these used 3.2 vCPU-hours.", "These runs were for 4 cuts of its faces together."]}}